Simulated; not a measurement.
{"step": "PO* → O* + P*", "face": "Co(0001)", "about": "Part of a network of reactions for the thermal atomic layer deposition of Co on itself. The slab was cut from the crystal at rev-vdW-DF2's lattice (a = 2.478, c = 4.003 Å), and is 6.0 Å thick, with its lowest 50% of atoms held. It's a magnet in rev-vdW-DF2, with up to 1.7 μB on an atom, and the learned potentials that proposed its structures take no spin. In rev-vdW-DF2's tests of this slab with Cl, CO and an adatom, a finer k-mesh than the energies' moved an energy of adsorption by up to 0.02 eV (1.2%), a wider cell (where the site was the same) by 0.01 eV (0.7%), and more held layers by 0.02 eV (0.9%), where the percentages are of those energies' mean size. r²SCAN+rVV10 makes the clean slab a stronger magnet than rev-vdW-DF2 does (1.80 μB an atom against 1.67), and can stand apart on it: counted from CH₄ and H₂, it puts a C atom 0.67 eV higher, against at most 0.13 on the pure metals without spin.", "method": "Plane-wave PAW DFT in our DFT code. rev-vdW-DF2 made the structures and vibrations, from starts that learned potentials proposed, and r²SCAN+rVV10, optB88-vdW and RPBE are single points on those structures. optB88-vdW is close kin to rev-vdW-DF2, so their agreement shows little, and RPBE has no dispersion, so it binds large fragments too weakly. A star marks what is adsorbed. Each fragment is alone in its cell on a clean face, where a film that grows is crowded and rough. Energies are electronic, with no zero-point energy unless they say so. The slab is Co64, with its lowest 32 atoms held, in a cell of 0.85 nm² by 20 Å, with a dipole correction. Its k-mesh is 2×2 shifted for structures and 3×3 shifted for energies, which are extrapolated from a Gaussian smearing of 0.2 eV. Each energy had a search for lower electronic states. rev-vdW-DF2's also tested for a magnet, and the other methods have spin only where it found one. Wavenumbers are with the slab held still, so by the reduced mass the stretch of a bond to one of its atoms is too low, by up to about half where that atom is much the lighter. Reactants and products are each at their lowest found, and apart, from runs that aren't among those timed here. Atoms count as bonded within 1.22 times the sum of their covalent radii plus 0.1 Å, and hollows of different stacking aren't told apart.", "search": "The learned potential PET-MAD began 18 scans and 40 guesses with the bonds half made, and refined the lowest, which it also tried at 24 other places. Another learned potential climbed from 32 copies of the lowest tops. DFT tried 4 of the lowest paths, and a lower one may exist. Moves between sites and conformers are taken to be faster than the step. One calculator jumped between all these structures, which is the likely cause of any warning on its trajectory's energy.", "known_errors": ["Against 15 barriers of small molecules on Ru, Rh, Ir and NiAl, derived from measurements (three are those of functionals that match molecular beams, one of them RPBE), the mean absolute error was 0.41 eV (46% of the mean size) in rev-vdW-DF2, 0.50 (55%) in r²SCAN+rVV10, 0.35 (39%) in optB88-vdW and 0.16 (18%) in RPBE. On average rev-vdW-DF2 put the 7 from the gas 0.56 eV (77%) too low, the 5 splittings on the surface 0.29 eV (31%) too low and the 3 recombinations 0.28 eV (22%) too high. In rev-vdW-DF2, 29 differences between them of over 0.2 eV (0.87 on average) were 58% off, and 86% had the right sign. So rev-vdW-DF2 missed our pass mark (0.2 eV and 25%, with differences under 50% off and 85% right in sign). RPBE met it. Trends between faces are barely tested. No measured case had a halogen, a precursor or a large ligand, or was on Mo or a silicide.", "No measured case had B, Si, P, a bare cluster or a C–C scission, and the error in an energy of formation grows with each atom.", "A random 162 steps were searched again on PET-MAD alone, about three times as hard and from another seed. In rev-vdW-DF2 its top was over 0.1 eV lower (about 14% of a typical barrier) in 24, and that much higher in 11. Only 10 of the lower ones were converged saddles that lead to the products, and those were at most 0.5 eV lower.", "As a test of the program alone, VASP made r²SCAN+rVV10 single points on the same structures for 1099 steps of smaller fragments without spin. Its barriers differed from our DFT code's by a mean 0.004 eV (0.6% of their mean size), and by at most 0.03."], "outcome": "The top is a saddle that was converged on DFT's forces, with a negative curvature along its mode. DFT relaxations from its two sides gave the structures before and after it. Those could stop at 0.05 eV/Å, so either may be a shelf and no true minimum.", "top_above_the_reactants_eV": {"rev-vdW-DF2": 0.59, "r²SCAN+rVV10": 0.45, "optB88-vdW": 0.59, "RPBE": 0.91, "range": "0.46 eV, 72% of their mean size (0.14 eV without RPBE)"}, "reaction_energy_eV": {"rev-vdW-DF2": -0.34, "r²SCAN+rVV10": -0.37, "optB88-vdW": -0.36, "RPBE": 0.0, "range": "0.37 eV, 138% of their mean size (0.03 eV without RPBE)", "signs": "too near zero to tell"}, "rates": {"about": "By transition-state theory, at kT/h over the highest in free energy of the top and the two sides, with no tunnelling, diffusion or count of equivalent paths. Where two fragments meet, a constant is per site, and is to be multiplied by both coverages. The adsorbate's atoms vibrate harmonically on a rigid slab, with imaginary modes and those under 50 cm⁻¹ raised to that, which understates the entropy of what is loosely bound.", "°C": [200, 300, 400], "forward": {"rev-vdW-DF2_zero_point_change_to_the_top_eV": -0.04, "rev-vdW-DF2_prefactor_over_the_top_at_300_°C_per_s": "2.2e+12", "log10_rate_constant_per_s": {"rev-vdW-DF2": [6.5, 7.5, 8.3], "r²SCAN+rVV10": [8.0, 8.8, 9.3], "optB88-vdW": [6.5, 7.5, 8.3], "RPBE": [3.1, 4.7, 5.9], "range": [4.9, 4.1, 3.4], "range_without_RPBE": [1.5, 1.3, 1.0]}}, "backward": {"rev-vdW-DF2_zero_point_change_to_the_top_eV": -0.03, "rev-vdW-DF2_prefactor_over_the_top_at_300_°C_per_s": "1.1e+13", "log10_rate_constant_per_s": {"rev-vdW-DF2": [3.4, 5.2, 6.4], "r²SCAN+rVV10": [4.6, 6.1, 7.2], "optB88-vdW": [3.2, 5.0, 6.2], "RPBE": [3.7, 5.3, 6.5], "range": [1.4, 1.1, 1.0], "range_without_RPBE": [1.4, 1.1, 1.0]}}}, "in_rev-vdW-DF2": {"apart": {"PO*": "P to 3 Co", "O*": "O to 3 Co", "P*": "P to 3 Co"}, "along_the_path": {"before": {"eV_against_the_top_on_the_structures_mesh": -0.13, "parting_O1–P2_Å": 1.64, "bonded": "O to 1 Co; P to 3 Co"}, "top": {"eV_against_the_top_on_the_structures_mesh": 0.0, "parting_O1–P2_Å": 1.96, "bonded": "O to 3 Co; P to 3 Co"}, "after": {"eV_against_the_top_on_the_structures_mesh": -0.71, "parting_O1–P2_Å": 3.08, "bonded": "O to 3 Co; P to 4 Co"}}, "at_the_top": {"bonds_to_the_slab_Å": {"O1–Co(s)": [1.94, 1.95, 2.07], "P2–Co(s)": [2.13, 2.2, 2.41]}, "own_bonds_Å": {"O1–P2": 1.96}, "bader_charge_e": -0.75, "bader_charges_e": {"O1": -1.0, "P2": 0.24}, "work_function_eV": {"clean": 5.21, "with_it": 5.25}, "d_band_centre_of_the_bonded_atoms_when_clean_eV": -1.39, "moment_of_the_cell_μB": {"clean": 106.89, "with_it": 105.32}, "largest_move_of_a_slab_atom_Å": 0.12, "wavenumbers_cm-1": "259i 129 216 294 336 428", "structure_Å": "O1 0.00 0.00 1.37; P2 -1.11 1.59 1.67; Co(s) -1.15 -0.87 0.07; Co(s) 1.39 -0.87 0.11; Co(s) 0.24 1.31 -0.05; Co(s) -2.42 1.24 0.02; Co(s) -1.09 3.41 0.08"}}, "run_times": ["a search for a fragment's poses with the learned potential PET-MAD (66 atoms): 180 s on 16 vCPUs (Intel Xeon).", "a search for a step's saddles with the learned potential PET-MAD (66 atoms): 925 s on 16 vCPUs (AMD EPYC).", "rev-vdW-DF2 search for a saddle and its ends in our DFT code, with the learned potential PET-MAD choosing the steps, 2 runs (66 atoms): 624 to 906 s each on 16 vCPUs (AMD EPYC).", "rev-vdW-DF2 relaxation of a slab in our DFT code (64 atoms): 82 s on 16 vCPUs (Intel Xeon).", "rev-vdW-DF2 single point on a slab in our DFT code, with a search for lower electronic states, 3 runs (64 to 66 atoms): 163 to 264 s each on 16 vCPUs (AMD EPYC, Intel Xeon).", "r²SCAN+rVV10 single point on a slab in our DFT code, with a search for lower electronic states, 2 runs (64 to 66 atoms): 264 to 273 s each on 16 vCPUs (AMD EPYC).", "optB88-vdW single point on a slab in our DFT code, with a search for lower electronic states, 2 runs (64 to 66 atoms): 120 to 483 s each on 16 vCPUs (AMD EPYC, Intel Xeon).", "RPBE single point on a slab in our DFT code, with a search for lower electronic states, 2 runs (64 to 66 atoms): 286 to 332 s each on 16 vCPUs (Intel Xeon).", "searches for saddles and their ends with a learned potential, and not DFT (66 atoms): 15 s on one shared H100.", "rev-vdW-DF2 force constants of an adsorbate by finite differences in our DFT code (66 atoms): 419 s on 16 vCPUs (Intel Xeon)."]}